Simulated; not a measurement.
{"formula": "Cr2Ni5Rh5", "space_group": "C2/m", "property": "magnetic ground state among collinear orders", "method": {"name": "r²SCAN", "program": "dft", "known_error": "On metals of V to Ni other than oxides and halides in our tests, it told rightly whether a magnet has a net moment or is an antiferromagnet in 82 of 96, made strong magnets' net moments 14% too large on average, and gave moments to 13 of 22 that have no magnetic order. Its competing phases and elements may have used any of our builds. Put on one zero, their energies agreed within 0.13 meV per atom in nine of ten, but about one magnetic run in fifty ended in another state."}, "notes": ["The moments are spins alone, and a site's is that within a sphere whose radius is about 0.4 of its atom's shortest bond.", "A label such as Ni1 counts that element's sites, in the structure's order.", "The polarisation is averaged over about 0.1 eV, and is negative since it favours the spin of the negative moments.", "Moments that are too large can reverse the polarisation's sign, as they do in iron.", "r²SCAN puts the magnetic metals Cr, Fe and Co too low in energy beside many of their compounds, so one that has been made can seem unstable, most of all where that element is among its competing phases.", "In our tests r²SCAN made most magnetic metals' net moments too large, a few by over half. A weak moment can be several times too large, and even a large one may not be real."], "caution": "Some of these results are doubtful; see the notes after them.", "values": {"magnetic_order": "ferrimagnetic", "kind_of_order_is_decided_in_this_method": true, "net_moment_μB_per_formula_unit": 0.05, "magnetisation_T": 0.004, "site_moments_μB": {"Cr": -2.6, "Ni1": 0.59, "Ni2": 0.54, "Ni3": 0.82, "Rh1": 0.76, "Rh2": 0.41, "Rh3": 0.56}, "spin_polarisation_at_fermi_level_percent": -43, "list_of_orders": [{"order": "parallel spins on Cr with Ni1, Ni2, Ni3, Rh1 and Rh3 opposed", "energy_meV_per_magnetic_atom": 0}, {"order": "spins opposed in all of the Cr–Cr pairs at 2.72 Å, none at 3.58 Å and all at 7.21 Å", "energy_meV_per_magnetic_atom": 10.6}, {"order": "spins opposed in all of the Cr–Cr pairs at 2.72 Å, all at 3.58 Å and none at 7.21 Å", "energy_meV_per_magnetic_atom": 16.9}, {"order": "spins opposed in all of the Cr–Cr pairs at 2.72 Å, none at 3.58 Å and none at 7.21 Å", "energy_meV_per_magnetic_atom": 18.3}]}, "structure": {"cell": {"a": 11.17, "b": 3.661, "c": 8.188, "beta": 117.12}, "sites": [["Cr", "4i", 0.3418, 0, 0.0054], ["Ni", "2a", 0, 0, 0], ["Ni", "4i", 0.0826, 0, 0.7486], ["Ni", "4i", 0.1647, 0, 0.4993], ["Rh", "2d", 0, 0.5, 0.5], ["Rh", "4i", 0.2503, 0, 0.2432], ["Rh", "4i", 0.4171, 0, 0.7504]], "relaxed_in": "r²SCAN", "starting_structure": "a calculated one from the Alexandria database"}, "ground_state": {"method": "r²SCAN", "program": "dft", "energy_above_hull_meV_per_atom": 86}, "notes_on_the_results": {"notes": ["By their coarse meshes of k-points, the list's energies can be several meV off.", "Spins are opposed in all of the Cr–Ni1 pairs at 2.56 Å and in all of the Cr–Ni2 pairs at 2.56 Å.", "This is the lowest state found from 15 collinear starts. The list's distances and energies, per Cr or Ni atom, are from rougher runs with fewer k-points, on the structure relaxed from parallel spins. With the two compared states relaxed and with the full k-points, the best other state whose large spins aren't parallel lies 6.1 meV per Cr or Ni atom higher. The list leaves out further states, from +22 up.", "The ground state leaves out spin–orbit coupling, which is strong on Rh, and can change or remove the moments, and with them the order and any gap."]}}